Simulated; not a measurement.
{"formula": "C21H15F2NO", "space_group": "P2_1", "property": "electric field gradients and quadrupole couplings", "method": {"name": "r²SCAN+rVV10", "program": "dft", "known_error": "In our tests on 74 crystals, 83 quadrupole couplings of various elements lay typically 10% from the measured ones, and within 25% four times in five, though small ones can be far off."}, "notes": ["The gradients are for atoms at rest. Vzz is the tensor's principal value of largest size. A coupling is the size of eQVzz/h, for the isotope's tabulated quadrupole moment Q (Stone, IAEA, INDC(NDS)-0833, 2021). A site's number counts its element's sites in the structure's order.", "Our tests had no ²H, and no ¹⁴N in a molecule. Where water or a CH₃, NH₃ or NH₄ group turns, a measured coupling is an average, and can be far smaller.", "The remaining notes are on the crystal's structure and ground state.", "In a crystal of molecules, the gap in r²SCAN+rVV10 was typically 35 to 45% narrower than by G₀W₀ in our tests."], "caution": "Some of these results are doubtful; see the notes after them.", "structure": {"cell": {"a": 5.387, "b": 8.939, "c": 15.803, "beta": 94.17}, "sites": [["C", "2a", 0.0028, 0, 0.0049], ["C", "2a", 0.0155, 0.8391, 0.6297], ["C", "2a", 0.039, 0.9411, 0.5631], ["C", "2a", 0.0322, 0.1763, 0.8589], ["C", "2a", 0.0513, 0.2718, 0.7902], ["C", "2a", 0.1558, 0.2553, 0.2391], ["C", "2a", 0.1581, 0.3604, 0.3063], ["C", "2a", 0.1419, 0.6084, 0.7043], ["C", "2a", 0.1666, 0.7088, 0.6338], ["C", "2a", 0.2044, 0.9155, 0.5023], ["C", "2a", 0.2194, 0.1768, 0.9247], ["C", "2a", 0.2563, 0.3652, 0.7859], ["C", "2a", 0.3226, 0.2716, 0.1752], ["C", "2a", 0.2833, 0.4604, 0.7092], ["C", "2a", 0.3339, 0.4768, 0.3083], ["C", "2a", 0.3334, 0.685, 0.5705], ["C", "2a", 0.3538, 0.7871, 0.506], ["C", "2a", 0.4226, 0.2732, 0.9216], ["C", "2a", 0.4411, 0.3661, 0.8523], ["C", "2a", 0.4931, 0.3865, 0.1789], ["C", "2a", 0.4998, 0.489, 0.2462], ["H", "2a", 0.0169, 0.4104, 0.0423], ["H", "2a", 0.0276, 0.9535, 0.0685], ["H", "2a", 0.0942, 0.7711, 0.2609], ["H", "2a", 0.0738, 0.5413, 0.441], ["H", "2a", 0.1267, 0.6024, 0.1401], ["H", "2a", 0.1654, 0.5688, 0.9999], ["H", "2a", 0.2144, 0.9943, 0.4506], ["H", "2a", 0.315, 0.1905, 0.1241], ["H", "2a", 0.3443, 0.5565, 0.3601], ["H", "2a", 0.3633, 0.0778, 0.7502], ["H", "2a", 0.3988, 0.9386, 0.1509], ["H", "2a", 0.3757, 0.8972, 0.8696], ["H", "2a", 0.4461, 0.5852, 0.5723], ["H", "2a", 0.4858, 0.7683, 0.4584], ["H", "2a", 0.4355, 0.7737, 0.0261], ["O", "2a", 0.2195, 0.0878, 0.9942], ["N", "2a", -0.0036, 0.6319, 0.7649], ["F", "2a", 0.2041, 0.3788, 0.6374], ["F", "2a", 0.4672, 0.9862, 0.299]], "relaxed_in": "r²SCAN+rVV10", "starting_structure": "a measured one from the Crystallography Open Database"}, "values": {"sites": {"C1": {"Vzz_1e21_V_per_m2": 4.59, "asymmetry": 0.15}, "C2": {"Vzz_1e21_V_per_m2": 3.0, "asymmetry": 0.14}, "C3": {"Vzz_1e21_V_per_m2": 2.84, "asymmetry": 0.19}, "C4": {"Vzz_1e21_V_per_m2": 2.01, "asymmetry": 0.25}, "C5": {"Vzz_1e21_V_per_m2": 3.05, "asymmetry": 0.02}, "C6": {"Vzz_1e21_V_per_m2": -2.33, "asymmetry": 0.87}, "C7": {"Vzz_1e21_V_per_m2": 2.73, "asymmetry": 0.17}, "C8": {"Vzz_1e21_V_per_m2": 2.28, "asymmetry": 0.23}, "C9": {"Vzz_1e21_V_per_m2": 2.35, "asymmetry": 0.32}, "C10": {"Vzz_1e21_V_per_m2": 3.35, "asymmetry": 0.14}, "C11": {"Vzz_1e21_V_per_m2": -3.59, "asymmetry": 0.09}, "C12": {"Vzz_1e21_V_per_m2": -1.56, "asymmetry": 0.87}, "C13": {"Vzz_1e21_V_per_m2": 3.14, "asymmetry": 0.22}, "C14": {"Vzz_1e21_V_per_m2": -5.12, "asymmetry": 0.72}, "C15": {"Vzz_1e21_V_per_m2": 2.69, "asymmetry": 0.26}, "C16": {"Vzz_1e21_V_per_m2": 3.13, "asymmetry": 0.24}, "C17": {"Vzz_1e21_V_per_m2": 2.98, "asymmetry": 0.13}, "C18": {"Vzz_1e21_V_per_m2": 1.96, "asymmetry": 0.37}, "C19": {"Vzz_1e21_V_per_m2": 3.13, "asymmetry": 0.08}, "C20": {"Vzz_1e21_V_per_m2": 3.0, "asymmetry": 0.19}, "C21": {"Vzz_1e21_V_per_m2": 3.28, "asymmetry": 0.07}, "H1": {"Vzz_1e21_V_per_m2": 2.67, "asymmetry": 0.08, "isotope": "2H", "quadrupole_coupling_size_MHz": 0.184, "highest_NQR_line_MHz": 0.142}, "H2": {"Vzz_1e21_V_per_m2": 2.75, "asymmetry": 0.1, "isotope": "2H", "quadrupole_coupling_size_MHz": 0.19, "highest_NQR_line_MHz": 0.147}, "H3": {"Vzz_1e21_V_per_m2": 2.87, "asymmetry": 0.06, "isotope": "2H", "quadrupole_coupling_size_MHz": 0.198, "highest_NQR_line_MHz": 0.152}, "H4": {"Vzz_1e21_V_per_m2": 2.89, "asymmetry": 0.08, "isotope": "2H", "quadrupole_coupling_size_MHz": 0.2, "highest_NQR_line_MHz": 0.154}, "H5": {"Vzz_1e21_V_per_m2": 2.88, "asymmetry": 0.09, "isotope": "2H", "quadrupole_coupling_size_MHz": 0.199, "highest_NQR_line_MHz": 0.153}, "H6": {"Vzz_1e21_V_per_m2": 2.71, "asymmetry": 0.09, "isotope": "2H", "quadrupole_coupling_size_MHz": 0.188, "highest_NQR_line_MHz": 0.145}, "H7": {"Vzz_1e21_V_per_m2": 2.89, "asymmetry": 0.05, "isotope": "2H", "quadrupole_coupling_size_MHz": 0.199, "highest_NQR_line_MHz": 0.152}, "H8": {"Vzz_1e21_V_per_m2": 2.81, "asymmetry": 0.05, "isotope": "2H", "quadrupole_coupling_size_MHz": 0.194, "highest_NQR_line_MHz": 0.148}, "H9": {"Vzz_1e21_V_per_m2": 2.91, "asymmetry": 0.08, "isotope": "2H", "quadrupole_coupling_size_MHz": 0.201, "highest_NQR_line_MHz": 0.155}, "H10": {"Vzz_1e21_V_per_m2": 2.86, "asymmetry": 0.06, "isotope": "2H", "quadrupole_coupling_size_MHz": 0.198, "highest_NQR_line_MHz": 0.151}, "H11": {"Vzz_1e21_V_per_m2": 2.86, "asymmetry": 0.06, "isotope": "2H", "quadrupole_coupling_size_MHz": 0.198, "highest_NQR_line_MHz": 0.151}, "H12": {"Vzz_1e21_V_per_m2": 2.91, "asymmetry": 0.06, "isotope": "2H", "quadrupole_coupling_size_MHz": 0.201, "highest_NQR_line_MHz": 0.154}, "H13": {"Vzz_1e21_V_per_m2": 2.94, "asymmetry": 0.07, "isotope": "2H", "quadrupole_coupling_size_MHz": 0.203, "highest_NQR_line_MHz": 0.156}, "H14": {"Vzz_1e21_V_per_m2": 2.85, "asymmetry": 0.06, "isotope": "2H", "quadrupole_coupling_size_MHz": 0.197, "highest_NQR_line_MHz": 0.15}, "H15": {"Vzz_1e21_V_per_m2": 2.92, "asymmetry": 0.07, "isotope": "2H", "quadrupole_coupling_size_MHz": 0.202, "highest_NQR_line_MHz": 0.155}, "O": {"Vzz_1e21_V_per_m2": 17.2, "asymmetry": 0.69, "isotope": "17O", "quadrupole_coupling_size_MHz": 10.7, "highest_NQR_line_MHz": 2.97}, "N": {"Vzz_1e21_V_per_m2": -9.95, "asymmetry": 0.32, "Vzz_axis": "at 56° to its shortest bond (to C)", "isotope": "14N", "quadrupole_coupling_size_MHz": 4.92, "highest_NQR_line_MHz": 4.08}, "F1": {"Vzz_1e21_V_per_m2": 27.2, "asymmetry": 0.12}, "F2": {"Vzz_1e21_V_per_m2": 27.4, "asymmetry": 0.12}}}, "ground_state": {"method": "r²SCAN+rVV10", "program": "dft", "energy_above_hull_meV_per_atom": 235, "magnetic_order": "none"}, "notes_on_the_results": {"notes": ["By Löwdin's projections, N's p orbital along the axis of Vzz holds 1.62 electrons, and the two across it 1.13 each on average. These counts move charge from anions to cations, so they compare only between sites with like neighbours, and to about 0.03 electron. In our tests such counts followed large changes of a gradient, but not always those of about 10%.", "Where the asymmetry is near 1, Vzz's sign and axis say little.", "The remaining notes are on the crystal's structure and ground state.", "The crystal's relaxation moved far from the starting structure.", "Its volume ends 8% smaller than in the measured structure from which it began. The calculation leaves out thermal and zero-point expansion."]}, "run_times": {"this_property": ["r²SCAN+rVV10 single point with electric field gradients (80 atoms, 60 k-points): 27 s on 16 vCPUs (AMD EPYC).", "r²SCAN+rVV10 single point (80 atoms, 60 k-points): 62 s on 16 vCPUs (AMD EPYC).", "Together these used 24 vCPU-minutes."]}}